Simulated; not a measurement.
{"formula": "AgNb2F11", "space_group": "Ibam", "property": "band gap", "method": {"name": "HSE06, without phonons or spin–orbit coupling, but for the values that name the coupling", "program": "dft"}, "notes": ["The change that spin–orbit coupling makes to the gap is from HSE06 made self-consistent with it.", "Coordinates of k are in the reciprocal axes of the conventional cell."], "structure": {"cell": {"a": 7.867, "b": 10.122, "c": 10.661}, "sites": [["Ag", "4a", 0, 0, 0.25], ["Nb", "8j", 0.1174, 0.3161, 0], ["F", "4d", 0.5, 0, 0], ["F", "8j", 0.1292, 0.7114, 0], ["F", "16k", 0.1047, 0.1833, 0.1247], ["F", "16k", 0.2422, 0.4059, 0.1247]], "relaxed_in": "r²SCAN", "starting_structure": "a calculated one from the Alexandria database"}, "values": {"band_gap_eV": 4.13, "gap_type": "indirect", "valence_top_at": "zone-boundary point k = (0, 0, 1)", "conduction_bottom_at": "Γ", "least_direct_gap_eV": 4.17, "least_direct_gap_at": "zone-boundary point k = (0, 0, 1)", "band_gap_with_spin_orbit_eV": 3.97, "least_direct_gap_with_spin_orbit_eV": 4.02}, "ground_state": {"method": "r²SCAN", "program": "dft", "energy_above_hull_meV_per_atom": 29, "band_gap_eV": 2.75, "magnetic_order": "none"}, "notes_on_the_results": {"on_the_method": {"known_error": "In our tests on ten ionic halides to which it gave 4 to 6 eV, HSE06 was 1.1 to 2.6 eV narrower than the measured band gap."}}, "run_times": {"this_property": ["HSE06 single point with band energies, 2 runs (28 atoms): 28 s (16 k-points, bands at 4 k-points) and 51 s (3×3×3 k-mesh, bands at 6 k-points) on 16 vCPUs (AMD EPYC).", "r²SCAN+SOC single point with band energies (28 atoms, 16 k-points, with a search for the band edges over many further k-points): 19 s on 16 vCPUs (AMD EPYC).", "HSE06+SOC single point (28 atoms, 16 k-points): 80 s on 32 vCPUs (AMD EPYC).", "Together these used 69 vCPU-minutes."]}}